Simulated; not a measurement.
{"formula": "BaNi4As3", "space_group": "P4/mmm", "property": "relaxed structure and formation energy", "method": {"name": "r²SCAN", "program": "dft", "known_error": "On compounds other than oxides and halides in our tests, it missed measured formation enthalpies by 0.06 eV per atom and volumes by 1.6% on average. Its competing phases and elements may have used any of our builds. Put on one zero, their energies agreed within 0.13 meV per atom in nine of ten, but about one magnetic run in fifty ended in another state."}, "notes": ["A learned potential took the relaxation's first steps, and DFT finished it. No distortion of lower symmetry was looked for, except any that an order of spins or orbitals brings, so the crystal may be unstable against one.", "The hull is built from a list of measured and predicted phases of these elements, in the same method. Most of those were relaxed by a learned potential and then loosely by DFT, which in a few left the potential's cell as it was.", "In our tests the cohesive energies of 22 transition metals missed by 0.4 eV per atom on average, and a compound carries its elements' errors in proportion.", "The states at the Fermi level are averaged over about 0.1 eV.", "A label such as As1 counts that element's sites, in the structure's order.", "The formation energy is relative to bcc Ba, ferromagnetic fcc Ni and black As (not its usual form).", "Our list of phases has no other structure of this formula, so none was compared."], "values": {"formation_energy_eV_per_atom": -0.546, "energy_above_hull_meV_per_atom": 53, "cohesive_energy_eV_per_atom": 4.2, "band_gap_eV": 0.0, "states_at_fermi_level_per_eV_per_atom": 0.61, "unenhanced_sommerfeld_coefficient_mJ_per_K2_per_mol_of_atoms": 1.43, "density_g_per_cm3": 7.1, "volume_Å3_per_atom": 17.44, "magnetic_order": "none", "dimensions_of_bonding": 3, "is_polar": false, "nearest_neighbours_Å": {"Ni–As": 2.33, "Ba–As": 3.39}, "neighbours": {"Ba": "8 As at 3.39 Å [BaAs₈ cube]", "Ni": "4 As (2 at 2.33 and 2 at 2.36 Å) and 5 Ni (1 at 2.70 and 4 at 2.75 Å) [NiAs₄ tetrahedron]", "As1": "8 Ni at 2.36 Å", "As2": "4 Ni at 2.33 Å and 4 Ba at 3.39 Å"}, "shortest_distances_of_other_pairs_Å": {"Ba–Ni": 3.81, "Ba–Ba": 3.88}, "lowest_mixture_of_other_formulas": [{"formula": "BaNi9As5", "space_group": "P6_3/mmc", "share_of_atoms": 0.829, "formation_energy_eV_per_atom": -0.484, "structure_is_from": "the Materials Project"}, {"formula": "Ba3As4", "space_group": "Fdd2", "share_of_atoms": 0.163, "formation_energy_eV_per_atom": -1.203, "structure_is_by_analogy": true}, {"formula": "NiAs2", "space_group": "Pnnm", "share_of_atoms": 0.009, "formation_energy_eV_per_atom": -0.28, "structure_is_from": "the Materials Project"}], "energy_above_that_mixture_meV_per_atom": 53}, "structure": {"cell": {"a": 3.882, "c": 9.256}, "sites": [["Ba", "1a", 0, 0, 0], ["Ni", "4i", 0, 0.5, 0.3541], ["As", "1b", 0, 0, 0.5], ["As", "2h", 0.5, 0.5, 0.2148]], "relaxed_in": "r²SCAN", "before_relaxation": {"source": "a calculated one from the Alexandria database", "space_group": "P4/mmm", "cell": {"a": 3.93, "c": 9.273}, "sites": [["Ba", "1a", 0, 0, 0], ["Ni", "4i", 0, 0.5, 0.3524], ["As", "1b", 0, 0, 0.5], ["As", "2h", 0.5, 0.5, 0.2125]]}}, "notes_on_the_results": {"notes": ["Through its 8 As, Ba shares faces with 4 Ba, edges with 4 Ba and 8 Ni, and corners with 16 Ni. Through its 4 As, Ni shares edges with 2 Ba and 5 Ni, and corners with 4 Ba and 10 Ni (Ni–As–Ni 109 to 180°).", "No lower state came from starting with parallel or opposed spins. The first, coarse run had moments, which died in the relaxation."]}, "run_times": {"relaxation_and_ground_state": ["The learned potential PET-OMat, first guess at the structure, which DFT may not use (8 atoms): 13 s on 4 vCPUs (AMD EPYC).", "r²SCAN single point, 10 runs: from 7 s (8 atoms, 256 k-points, light settings) to 31 s (16 atoms, 128 k-points, spin-polarised, light settings) on 4 vCPUs (AMD EPYC), summing to 2.8 min.", "r²SCAN single point (16 atoms, 128 k-points, spin-polarised, light settings): 10 s on 16 vCPUs (Intel Xeon).", "r²SCAN relaxation, 3 runs (8 atoms): from 11 s to 12 s (both of those: 256 k-points, spin-polarised, 5 steps) on 16 vCPUs, summing to 34 s.", "r²SCAN single point with band energies (8 atoms, 294 k-points, bands at 160 k-points): 20 s on 4 vCPUs (AMD EPYC).", "Together these used 25 vCPU-minutes."]}}